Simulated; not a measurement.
{"reaction": "Se(nPr)2 → Se(nPr) + nPr", "what": "Loss of nPr from dipropylselenium as a radical, in the gas", "ligands": {"nPr": "propyl"}, "about": "Each species is calculated as one uncharged molecule in vacuum, in its lowest form found, whatever its form in a real solid, liquid or vapour. Molecules are chosen to fill series, and some have never been made.", "series": ["Loss of nPr from M(nPr)2 as a radical, in the gas", "Loss of X from SeX2 as a radical, in the gas", "Loss of nPr from Se(nPr)Z as a radical, in the gas"], "method": {"program": "The DFT code, in Gaussian basis sets, with all electrons and scalar relativity (X2C).", "structures": "Shapes, conformers and spins were searched with the learned potential OrbMol-v2. The lowest few of each spin were then relaxed in PBE0-D3(BJ), which also gave the harmonic vibrations. That used x2c-TZVPPall on C and H, and the energies' basis on other atoms.", "energies": "Single points on those structures, each with a search for lower electronic states, in x2c-TZVPPall (quadruple zeta from K on) with added diffuse functions, and with no counterpoise correction. Open shells are unrestricted, and so is a singlet where that lowers it. Each species has the spin that is lowest in ωB97M-V, which is the main method. ωB97M(2) is a double hybrid.", "CCSD(T)": "On restricted Hartree–Fock orbitals, in x2c-TZVPPall, plus MP2's change on going to x2c-QZVPPall with added diffuse functions. Hf to Hg instead have cc-pwCVTZ-PP and cc-pwCVQZ-PP, with core potentials. The valence is correlated, with any shells just under it, and the rest is frozen. It isn't extrapolated to a complete basis.", "thermal_terms": "An ideal gas at 1 bar, of rigid rotors with PBE0-D3(BJ)'s unscaled harmonic vibrations. The entropy of modes under about 100 cm⁻¹ is damped by Grimme's formula. Only one conformer counts, so entropies and free energies of floppy molecules are rough. All the methods share these terms, and the spin–orbit shift.", "charges_and_bond_orders": "Intrinsic charges and spin populations come from the DFT code's own form of intrinsic atomic orbitals, and bond orders are Wiberg–Mayer indices in similar orbitals.", "spin_orbit_coupling": "Only degenerate radicals' first-order lowering is counted, from their PBE0 orbitals, or for a free atom from the DFT code's built-in PBE atom."}, "check_against_measurements": "On 36 measured main-group bond enthalpies (nearly all to H, halogens or alkyls, and none of them to Ga or In), ωB97M-V is off by a mean of 10 kJ/mol (3.1%), and passes the marks that were set beforehand. Its changes between like molecules are 18% off, and 40 of the 40 clear ones have the right sign. The other methods' mean errors are PBE0-D3(BJ) 4.7% on 39, r²SCAN-D4 5.4% on 39, ωB97M(2) 3.3%, CCSD(T) 3.3% on 38. Cases that the two ωB97M functionals were probably fitted to don't count for those.", "check_of_the_search": "Of 139 random reactions that were searched again, with 2.5 times the effort and other random starts, 0 of 263 species and 2 of 32 saddles came out over 4 kJ/mol lower. The largest fall in a barrier was 41 kJ/mol (13%). The reaction enthalpies moved by a mean of 0.1 kJ/mol (0.04%). That leaves out 1 whose repeat hadn't ended.", "products_less_reactants": {"enthalpy_at_298_K_kJ_per_mol": {"ωB97M-V": 263.2, "PBE0-D3(BJ)": 260.9, "r²SCAN-D4": 245.9, "ωB97M(2)": 275.0, "CCSD(T)": 270.8}, "agreement": "The 5 values agree on its sign. They span 29 kJ/mol, or 11% of ωB97M-V's.", "its_parts_kJ_per_mol": {"ωB97M-V electronic energy": 280.1, "spin–orbit shift": 0.0, "PBE0-D3(BJ) zero-point energy": -19.6, "heating to 298 K": 2.7}, "PBE0-D3(BJ)_entropy_at_298_K_J_per_mol_K": 200, "ωB97M-V_Gibbs_energy_at_1_bar_kJ_per_mol": {"298 K": 203, "500 K": 161, "700 K": 118}, "D3(BJ)_dispersion's_part_of_PBE0's_value_kJ_per_mol": 12.5}, "the_broken_bond_in_PBE0-D3(BJ)": {"ligand": "nPr", "distances_Å": {"Se–C": 1.95}, "bond_order": 0.99, "relaxed_force_constant_N_per_m": 248, "ligand's_intrinsic_charge_e": -0.05, "ligand's_Bader_charge_e": -0.07, "electronic_energy_to_part_the_unrelaxed_fragments_kJ_per_mol": 309, "their_relaxation_afterwards_kJ_per_mol": {"the rest": -2, "the ligand": -30}}, "ceilings_on_the_rate": {"method": "A rough ceiling, as no path was searched: the equilibrium constant, times the rate at which the two products would rejoin if every collision of hard spheres 5 Å across did so, and at most kT/h. A barrier to rejoining, a change of spin or the need to line up makes the real rate lower, perhaps by powers of ten. It's the forward rate alone, in the high-pressure limit, so a small molecule at a reactor's pressure can be far slower, and a surface far faster. The rates aren't checked against measurements, and an error of 10 kJ/mol changes one 8-fold at 300 °C. The methods share their entropies, whose error can be tenfold too, and isn't in the spread.", "200 °C": {"log10_of_the_rate_per_s": {"ωB97M-V": -8.6, "PBE0-D3(BJ)": -8.3, "r²SCAN-D4": -6.7, "ωB97M(2)": -9.9, "CCSD(T)": -9.4}, "spread_across_methods_in_powers_of_ten": 3.2, "in_ωB97M-V": {"set_by": "the products' parting", "ΔH_kJ_per_mol": 263, "log10_of_the_prefactor_of_exp(−ΔH/RT)_per_s": 20.5}}, "300 °C": {"log10_of_the_rate_per_s": {"ωB97M-V": -3.5, "PBE0-D3(BJ)": -3.3, "r²SCAN-D4": -1.9, "ωB97M(2)": -4.5, "CCSD(T)": -4.2}, "spread_across_methods_in_powers_of_ten": 2.6, "in_ωB97M-V": {"set_by": "the products' parting", "ΔH_kJ_per_mol": 263, "log10_of_the_prefactor_of_exp(−ΔH/RT)_per_s": 20.5}}, "400 °C": {"log10_of_the_rate_per_s": {"ωB97M-V": 0.1, "PBE0-D3(BJ)": 0.3, "r²SCAN-D4": 1.5, "ωB97M(2)": -0.8, "CCSD(T)": -0.5}, "spread_across_methods_in_powers_of_ten": 2.3, "in_ωB97M-V": {"set_by": "the products' parting", "ΔH_kJ_per_mol": 262, "log10_of_the_prefactor_of_exp(−ΔH/RT)_per_s": 20.4}}}, "species": [{"species": "Se(nPr)2", "name": "dipropylselenium", "formula": "C6H14Se", "spin": "singlet", "starts_relaxed": {"by the learned potential": 40, "by DFT, until clearly higher": 3}, "in_PBE0-D3(BJ)": {"bonds_to_the_centre": [{"ligand": "nPr", "count": 2, "distances_Å": {"Se–C": 1.95}, "bond_order": 0.99, "relaxed_force_constant_N_per_m": 248, "ligand's_intrinsic_charge_e": -0.05}], "angles_degrees": {"C–Se–C": [99]}, "centre's_charge_e": {"intrinsic": 0.11, "Bader": 0.14}, "dipole_moment_D": 1.73, "highest_filled_level_eV": -5.93, "orbital_gap_eV": 5.69, "zero_point_energy_kJ_per_mol": 496.4, "entropy_at_298_K_J_per_mol_K": 415, "strongest_harmonic_infrared_bands_[cm⁻¹,km/mol]": [[1221, 21], [1494, 30], [3044, 69], [3068, 47], [3123, 131]], "atoms_Å": "Se 0.000 0.000 0.000; C -2.509 3.355 0.986; C -1.282 2.457 0.947; C -1.540 1.185 0.166; H -3.358 2.843 1.447; H -2.318 4.264 1.559; H -2.812 3.653 -0.020; H -0.437 2.988 0.501; H -0.983 2.207 1.969; H -2.369 0.618 0.592; H -1.802 1.410 -0.870; C -0.455 -1.275 4.086; C -0.809 -0.989 2.634; C 0.339 -0.341 1.890; H -0.189 -0.357 4.615; H 0.397 -1.955 4.156; H -1.292 -1.734 4.615; H -1.093 -1.913 2.123; H -1.686 -0.336 2.597; H 0.640 0.596 2.363; H 1.215 -0.993 1.882"}}, {"species": "Se(nPr)", "name": "propylselenium", "formula": "C3H7Se", "spin": "doublet", "⟨S²⟩_in_ωB97M-V": 0.753, "starts_relaxed": {"by the learned potential": 24, "by DFT, until clearly higher": 2}, "in_PBE0-D3(BJ)": {"bonds_to_the_centre": [{"ligand": "nPr", "count": 1, "distances_Å": {"Se–C": 1.941}, "bond_order": 1.03, "relaxed_force_constant_N_per_m": 245, "ligand's_intrinsic_charge_e": -0.02}], "centre's_charge_e": {"intrinsic": 0.02, "Bader": 0.04}, "centre's_intrinsic_spin_population": 0.99, "dipole_moment_D": 1.68, "highest_filled_level_eV": -6.26, "orbital_gap_eV": 2.58, "zero_point_energy_kJ_per_mol": 245.1, "entropy_at_298_K_J_per_mol_K": 329, "strongest_harmonic_infrared_bands_[cm⁻¹,km/mol]": [[1492, 14], [3031, 27], [3041, 21], [3113, 32], [3127, 28]], "atoms_Å": "Se 0.000 0.000 0.000; C -3.229 0.976 0.509; C -2.379 1.603 -0.580; C -1.392 0.632 -1.196; H -3.929 1.697 0.933; H -3.808 0.134 0.120; H -2.599 0.602 1.321; H -1.835 2.463 -0.180; H -3.025 1.984 -1.379; H -1.890 -0.258 -1.590; H -0.847 1.078 -2.033"}}, {"species": "nPr", "name": "propyl radical", "formula": "C3H7", "smiles": "[CH2]CC", "spin": "doublet", "⟨S²⟩_in_ωB97M-V": 0.753}], "run_times": ["search over shapes, conformers and spins, with the learned potential OrbMol-v2, 3 runs (10 to 21 atoms): 22 to 184 s each on 4 vCPUs (AMD EPYC).", "PBE0-D3(BJ) relaxations and vibrations, in the DFT code (21 atoms): 225 s on 8 vCPUs (AMD EPYC).", "single points in four functionals, with PBE0's charges and bond orders, in the DFT code (21 atoms): 108 s on 8 vCPUs (AMD EPYC).", "PBE0-D3(BJ) relaxations and vibrations, in the DFT code, 2 runs (10 to 11 atoms): 15 to 213 s each on 4 vCPUs (AMD EPYC).", "single points in four functionals, with PBE0's charges and bond orders, in the DFT code, 2 runs (10 to 11 atoms): 35 to 147 s each on 4 vCPUs (AMD EPYC).", "CCSD(T) in a triple-zeta basis, and MP2 in a quadruple-zeta one, in the DFT code, 2 runs (11 to 21 atoms): 198 to 465 s each on 16 vCPUs (AMD EPYC).", "CCSD(T) in a triple-zeta basis, and MP2 in a quadruple-zeta one, in the DFT code (10 atoms): 22 s on 8 vCPUs (AMD EPYC).", "PBE0-D3(BJ) single points of the two unrelaxed fragments, in the DFT code (11 atoms): 14 s on 4 vCPUs (AMD EPYC)."]}